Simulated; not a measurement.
{"formula": "LiPb2Br4Cl", "space_group": "C2/m", "property": "effective masses", "method": {"name": "r²SCAN+rVV10 without spin–orbit coupling or phonons, as the bare bands' conductivity masses, averaged over each edge's carriers at 300 K", "program": "The DFT code and BoltzTraP2 26.3.1", "known_error": "Without spin–orbit coupling, masses in compounds of Tl, Pb, Bi, Po or At can be far off, and in our tests on two lead chalcogenides were about four times the measured ones or more."}, "notes": ["A carrier's mass is the harmonic mean over directions.", "The distance to the next band is the least at one k-point, among the states within 0.1 eV of the edge.", "Spin–orbit coupling on its heavy atoms can change the masses markedly.", "Coordinates of k are in the reciprocal axes of the conventional cell.", "The remaining notes are on the crystal's structure and ground state.", "Without spin–orbit coupling, the gap in r²SCAN+rVV10 of a halide of Tl or Pb is typically about 10% too narrow.", "With spin–orbit coupling a gap in r²SCAN+rVV10 is usually too narrow, so it needn't be nearer the real one than the gap without."], "structure": {"cell": {"a": 12.785, "b": 4.127, "c": 8.865, "beta": 114.58}, "sites": [["Li", "2a", 0, 0, 0], ["Pb", "4i", 0.1774, 0, 0.7063], ["Br", "4i", 0.1584, 0, 0.3138], ["Br", "4i", 0.3792, 0, 0.0606], ["Cl", "2d", 0, 0.5, 0.5]], "relaxed_in": "r²SCAN+rVV10", "starting_structure": "a calculated one from the Alexandria database"}, "values": {"electron_mass_mₑ": 0.38, "electron_masses_by_direction_mₑ": {"at 14° from c": 0.54, "across that direction": 0.33}, "electron_density_of_states_mass_mₑ": 0.37, "effective_density_of_conduction_states_at_300_K_per_cm3": 5.8e+18, "conduction_bottom_at": "zone-boundary point k = (1, 0, 0)", "distance_to_the_next_conduction_band_eV": 0.94, "hole_mass_mₑ": 1.2, "hole_masses_by_direction_mₑ": {"at 15° from the normal to the bc plane": 0.76, "along b": 0.97, "at 15° from c": 6.3}, "hole_density_of_states_mass_mₑ": 1.6, "effective_density_of_valence_states_at_300_K_per_cm3": 5.1e+19, "valence_top_at": "Γ", "distance_to_the_next_valence_band_eV": 0.12}, "ground_state": {"method": "r²SCAN+rVV10", "program": "dft", "energy_above_hull_meV_per_atom": 24, "magnetic_order": "none"}, "run_times": {"this_property": ["r²SCAN+rVV10 single point with band energies (8 atoms, 48 k-points, bands at 72 k-points): 11 s on 4 vCPUs (Intel Xeon).", "r²SCAN+rVV10 single point with band energies, 4 runs (8 atoms, 48 k-points): from 7 s (bands at 258 k-points) to 10 s (bands at 320 k-points) on 16 vCPUs (Intel Xeon), summing to 34 s.", "BoltzTraP2, band interpolation and Boltzmann transport (8 atoms, 5 bands, 582 irreducible k-points): 9 s on 4 vCPUs (Intel Xeon).", "Together these used 10 vCPU-minutes."]}}